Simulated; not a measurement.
{"material": "amorphous C₅₃H₄₇ at 2.086 g/cm³", "family": "covalent amorphous films", "design": {"base": "C", "second": "H", "second_percent": 47, "third": null, "third_percent": 0, "fourth": null, "fourth_percent": 0, "packing": 90}, "nominal_atomic_percent": {"C": 53.0, "H": 47.0}, "method": "One cell of this glass, which learned potentials quenched from the melt and DFT then relaxed. One cell's values scatter about the glass's. Springs hindered gas molecules from forming while it was hot, and where there is Si they also hinder any O from bonding to C or H. The density is an input. So fast a quench leaves far more dangling bonds than a real film has, and the composition may really crystallise or unmix. VASP then calculated the cells in r²SCAN+rVV10 at one k-point, without spin. A cell counts as relaxed if no force is over 0.15 eV/Å. A learned potential proposes how the ions follow a strain or a field, and directions in which it slides are pinned. That can leave one cell's modulus a fifth too high. The moduli are Voigt's averages, an upper bound. Neighbours are counted within 0.4 Å of the sum of their covalent radii but not across four-membered rings, and their means are over the atoms other than hydrogen. The mean bond length averages each kind of bond's median, and leaves out bonds to hydrogen. The formation energy is from the elements' crystals and molecules, whose runs had their own cutoff and k-meshes, with no correction. The electrons' responses are plain r²SCAN's. The spectrum is of independent electrons on a finer mesh, with the empty bands raised by HSE06's shift. The index is at 633 nm, from ε∞ in a finite field, with that spectrum's dispersion. A defect's absorption can pull a cell's index below √ε∞.", "check_against_measurements": {"summary": "Against measurements on deposited films, at their measured densities, this method's mean error, and its root-mean-square error in a change, were: Young's modulus 15% high and 31% (9 cases, and 4 with no value); index 31% high and 76% (10 cases, and 7 with no value); dielectric constant κ 4% low and 23% (13 cases, and 1 with no value). Over amorphous materials of all sorts, they were 1% high and 2% for 50 bond lengths, and 1% high and 13% for 53 coordination numbers. The index did no better than predicting no change. No formation energy or thermal conductivity was compared.", "properties": {"Young's modulus": {"bar": "missed, with an error in a change of 31%, against a bar of 22% and 143% for predicting no change", "least_change_taken_as_resolved": "37%"}, "dielectric constant κ": {"bar": "missed, with an error in a change of 23%, against a bar of 15% and 40% for predicting no change", "least_change_taken_as_resolved": "27%"}, "mean bond length": {"bar": "missed, with an error in a change of 2.7% among films, against a bar of 2% and 22% for predicting no change", "least_change_taken_as_resolved": "4%"}, "mean coordination number": {"bar": "missed, with an error in a change of 13% (15% among films), against a bar of 10% and 69% for predicting no change", "least_change_taken_as_resolved": "17%"}}, "failed": {"refractive index": "an error in a change of 76%, against a bar of 3.5% and 18% for predicting no change"}}, "atoms_in_the_cell": {"C": 79, "H": 70}, "density_g_per_cm3": 2.086, "youngs_modulus_gpa": 225.638, "mean_coordination": 3.671, "mean_bond_length_angstrom": 1.508, "formation_energy_ev_per_atom": 0.15, "pressure_gpa": 14.895, "bulk_modulus_gpa": 166.923, "shear_modulus_gpa": 88.506, "hse06_gap_between_levels_at_gamma_ev": 0.592, "failures": ["It gave no response to a field. Its gap in r²SCAN is under 0.25 eV, which is too narrow for a finite field."], "structure_from_the_learned_potential": {"cubic_cell_side_angstrom": 9.327, "positions_angstrom": {"C": [[2.489, 4.481, 7.164], [6.429, 4.041, 0.379], [1.473, 9.02, 0.686], [8.642, 5.311, 5.18], [5.928, 0.022, 6.325], [2.045, 8.127, 6.177], [9.198, 2.01, 6.854], [3.553, 0.612, 6.623], [5.514, 4.946, 5.073], [9.107, 5.876, 7.387], [0.928, 3.371, 1.464], [4.244, 2.879, 4.677], [8.18, 6.75, 4.973], [9.118, 7.196, 3.798], [6.696, 8.419, 1.523], [0.82, 9.074, 6.168], [3.675, 4.981, 3.493], [5.711, 6.33, 4.514], [3.366, 8.106, 1.809], [7.365, 0.369, 1.355], [4.627, 2.524, 8.96], [6.723, 7.079, 5.312], [4.316, 4.297, 4.445], [6.872, 2.548, 7.749], [4.341, 7.82, 7.386], [0.735, 4.615, 0.641], [6.104, 2.77, 9.011], [7.968, 9.018, 8.408], [6.105, 6.273, 0.641], [4.395, 3.638, 1.757], [5.597, 8.629, 7.65], [1.528, 4.561, 5.991], [6.382, 7.96, 2.82], [4.795, 0.995, 6.227], [4.961, 2.446, 5.975], [6.45, 1.05, 3.616], [0.922, 2.192, 0.478], [6.034, 5.246, 8.974], [5.73, 4.263, 1.793], [2.805, 5.856, 7.671], [7.342, 1.374, 2.456], [1.868, 8.137, 1.864], [2.397, 1.554, 6.732], [1.852, 6.434, 8.725], [1.391, 1.092, 2.652], [5.419, 5.375, 7.692], [8.418, 2.62, 8.02], [6.291, 3.22, 6.501], [9.131, 6.74, 2.335], [6.031, 6.596, 3.055], [5.771, 4.64, 6.541], [6.363, 8.923, 3.896], [5.931, 5.757, 1.95], [3.21, 4.291, 2.278], [2.774, 7.521, 4.993], [0.105, 8.664, 3.697], [6.481, 7.597, 0.429], [8.741, 1.964, 0.051], [0.437, 6.504, 8.353], [0.04, 0.148, 4.933], [3.294, 8.565, 6.922], [1.028, 0.979, 7.042], [8.666, 4.371, 4.043], [1.442, 8.992, 3.072], [3.057, 5.176, 1.053], [3.163, 1.418, 1.546], [1.669, 1.095, 1.148], [4.258, 2.369, 1.093], [3.502, 1.954, 4.007], [1.71, 5.762, 0.791], [3.977, 0.138, 1.653], [2.587, 1.999, 2.859], [6.802, 8.044, 8.381], [0.183, 5.162, 6.215], [8.038, 0.64, 0.212], [4.258, 6.397, 7.857], [1.287, 6.71, 1.932], [6.309, 8.484, 5.167], [2.044, 3.375, 2.52]], "H": [[8.679, 3.672, 8.098], [3.827, 5.923, 1.123], [8.326, 0.183, 5.231], [6.308, 4.356, 4.598], [0.168, 4.629, 3.397], [1.594, 3.722, 3.444], [2.172, 7.134, 4.198], [8.676, 7.276, 5.78], [8.801, 3.336, 4.359], [8.871, 8.424, 8.393], [0.442, 8.861, 0.439], [3.536, 8.188, 4.596], [0.219, 2.815, 6.233], [4.255, 2.852, 6.69], [1.776, 6.245, 2.79], [3.794, 6.038, 3.405], [0.116, 8.466, 6.72], [3.685, 7.55, 0.937], [7.048, 2.336, 2.055], [8.441, 1.549, 6.235], [7.146, 7.171, 7.849], [2.107, 3.826, 7.934], [2.086, 8.874, 9.132], [6.697, 1.503, 7.604], [7.495, 4.099, 0.61], [2.249, 7.417, 8.89], [6.824, 1.567, 4.497], [0.805, 4.302, 8.941], [3.316, 6.672, 5.391], [8.029, 5.903, 7.459], [1.552, 7.296, 6.633], [4.696, 0.285, 2.441], [8.344, 1.555, 2.821], [1.474, 2.494, 8.922], [6.434, 1.962, 0.315], [9.137, 6.9, 9.139], [3.286, 4.584, 0.17], [3.659, 0.936, 4.336], [0.679, 6.718, 4.199], [3.398, 4.051, 6.777], [5.152, 1.841, 1.449], [3.794, 7.609, 2.67], [2.192, 8.942, 3.833], [0.313, 1.17, 4.676], [0.478, 1.58, 2.948], [2.326, 2.133, 5.821], [4.8, 6.879, 4.694], [2.54, 6.383, 6.794], [5.476, 1.482, 3.439], [8.607, 7.461, 1.721], [8.037, 0.216, 7.474], [2.649, 2.246, 7.519], [1.461, 3.609, 5.475], [8.625, 5.803, 2.18], [7.047, 3.159, 5.717], [7.778, 4.443, 3.423], [6.291, 3.737, 2.581], [4.33, 6.581, 8.926], [6.6, 6.76, 6.333], [5.292, 0.119, 8.309], [0.021, 3.239, 2.052], [8.689, 9.057, 3.017], [6.816, 0.631, 6.452], [9.042, 4.968, 0.724], [2.015, 5.183, 5.238], [4.076, 3.329, 8.494], [4.573, 0.099, 0.742], [8.244, 2.583, 0.782], [1.035, 0.634, 8.063], [4.388, 1.605, 8.443]]}}, "structure_relaxed_by_dft": {"cubic_cell_side_angstrom": 9.327, "positions_angstrom": {"C": [[2.5, 4.481, 7.129], [6.433, 4.043, 0.369], [1.491, 9.019, 0.674], [8.618, 5.292, 5.172], [5.929, 0.021, 6.325], [2.044, 8.124, 6.182], [9.198, 2.028, 6.852], [3.548, 0.614, 6.653], [5.491, 4.944, 5.06], [9.106, 5.9, 7.361], [0.926, 3.371, 1.457], [4.223, 2.884, 4.686], [8.152, 6.738, 4.98], [9.119, 7.179, 3.802], [6.699, 8.421, 1.522], [0.808, 9.077, 6.169], [3.656, 4.999, 3.491], [5.697, 6.329, 4.503], [3.378, 8.103, 1.819], [7.374, 0.369, 1.357], [4.617, 2.526, 8.993], [6.694, 7.075, 5.304], [4.295, 4.304, 4.443], [6.869, 2.548, 7.748], [4.348, 7.822, 7.397], [0.745, 4.612, 0.616], [6.103, 2.769, 9.015], [7.981, 9.015, 8.406], [6.126, 6.273, 0.637], [4.407, 3.618, 1.841], [5.619, 8.64, 7.648], [1.524, 4.563, 5.964], [6.392, 7.969, 2.816], [4.78, 1.002, 6.238], [4.958, 2.448, 5.978], [6.445, 1.067, 3.621], [0.928, 2.191, 0.473], [6.072, 5.248, 8.966], [5.731, 4.256, 1.807], [2.818, 5.851, 7.658], [7.347, 1.376, 2.458], [1.878, 8.131, 1.862], [2.387, 1.55, 6.752], [1.864, 6.43, 8.711], [1.375, 1.087, 2.652], [5.451, 5.379, 7.679], [8.408, 2.627, 8.023], [6.294, 3.211, 6.487], [9.143, 6.734, 2.33], [6.026, 6.601, 3.048], [5.771, 4.64, 6.533], [6.343, 8.935, 3.89], [5.934, 5.76, 1.952], [3.201, 4.314, 2.276], [2.779, 7.509, 5.004], [0.097, 8.655, 3.7], [6.486, 7.597, 0.426], [8.744, 1.965, 0.053], [0.447, 6.521, 8.332], [0.027, 0.15, 4.934], [3.297, 8.562, 6.941], [1.015, 0.98, 7.048], [8.637, 4.355, 4.029], [1.44, 8.983, 3.076], [3.078, 5.184, 1.049], [3.168, 1.427, 1.584], [1.673, 1.093, 1.151], [4.278, 2.364, 1.137], [3.457, 1.967, 4.039], [1.723, 5.757, 0.771], [3.981, 0.143, 1.697], [2.566, 2.014, 2.876], [6.817, 8.044, 8.376], [0.177, 5.16, 6.196], [8.053, 0.635, 0.218], [4.281, 6.393, 7.846], [1.298, 6.701, 1.925], [6.283, 8.488, 5.157], [2.035, 3.388, 2.521]], "H": [[8.664, 3.683, 8.114], [3.835, 5.941, 1.144], [8.309, 0.178, 5.229], [6.267, 4.337, 4.574], [0.127, 4.593, 3.357], [1.571, 3.751, 3.435], [2.189, 7.127, 4.194], [8.661, 7.265, 5.784], [8.775, 3.318, 4.357], [8.896, 8.433, 8.371], [0.457, 8.857, 0.418], [3.541, 8.185, 4.611], [0.243, 2.846, 6.257], [4.269, 2.856, 6.711], [1.792, 6.228, 2.781], [3.807, 6.054, 3.415], [0.103, 8.458, 6.709], [3.699, 7.563, 0.936], [7.06, 2.335, 2.035], [8.446, 1.593, 6.208], [7.154, 7.165, 7.845], [2.147, 3.806, 7.897], [2.116, 8.88, 9.124], [6.706, 1.497, 7.61], [7.49, 4.082, 0.645], [2.27, 7.409, 8.885], [6.842, 1.566, 4.509], [0.832, 4.299, 8.916], [3.313, 6.659, 5.414], [8.029, 5.906, 7.458], [1.542, 7.302, 6.652], [4.675, 0.282, 2.51], [8.343, 1.562, 2.836], [1.475, 2.485, 8.907], [6.451, 1.963, 0.311], [9.154, 6.905, 9.132], [3.353, 4.598, 0.173], [3.598, 0.949, 4.393], [0.674, 6.701, 4.22], [3.415, 4.079, 6.724], [5.165, 1.832, 1.495], [3.803, 7.591, 2.675], [2.189, 8.942, 3.84], [0.292, 1.175, 4.666], [0.456, 1.561, 2.955], [2.32, 2.123, 5.831], [4.78, 6.879, 4.668], [2.551, 6.393, 6.793], [5.481, 1.532, 3.459], [8.617, 7.461, 1.718], [8.029, 0.233, 7.478], [2.643, 2.258, 7.529], [1.468, 3.614, 5.431], [8.638, 5.795, 2.161], [7.065, 3.144, 5.712], [7.733, 4.421, 3.424], [6.339, 3.687, 2.516], [4.348, 6.566, 8.918], [6.572, 6.761, 6.329], [5.313, 0.129, 8.313], [0.017, 3.24, 2.041], [8.672, 9.038, 3.021], [6.816, 0.64, 6.427], [9.053, 4.976, 0.68], [2.0, 5.205, 5.214], [4.065, 3.336, 8.529], [4.597, 0.127, 0.796], [8.242, 2.583, 0.782], [0.998, 0.633, 8.072], [4.368, 1.597, 8.484]]}}, "run_times": ["melt and quenches on learned NEPs in LAMMPS, and an anneal on PET-MAD-S 1.6, 6 runs (149 atoms): 14,319 to 14,519 s each on 4 vCPUs (AMD EPYC).", "r²SCAN+rVV10 relaxation in VASP, 5 runs (149 atoms): 375 to 1,608 s each on 16 vCPUs (AMD EPYC).", "r²SCAN response to a field in VASP, with no result, 3 runs: 48 to 100 s each on 16 vCPUs (AMD EPYC).", "r²SCAN+rVV10 elastic constants in VASP, 5 runs (149 atoms): 660 to 1,275 s each on 16 vCPUs (AMD EPYC, Intel Xeon).", "HSE06 levels in VASP, 4 runs (149 atoms): 87 to 501 s each on 16 vCPUs (AMD EPYC, Intel Xeon).", "r²SCAN optical spectrum in VASP, 4 runs (149 atoms): 409 to 1,184 s each on 16 vCPUs (AMD EPYC, Intel Xeon).", "r²SCAN response to a field in VASP (149 atoms): 878 s on 16 vCPUs (AMD EPYC).", "r²SCAN+rVV10 force constants in VASP (149 atoms): 591 s on 16 vCPUs (AMD EPYC)."]}